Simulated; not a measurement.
{"formula": "Na3AsS3", "space_group": "P2_13", "property": "point defect", "of": {"defect": "interstitial S"}, "method": {"name": "DD-RSH-CAM supercell at one k-point, with the atoms held where r²SCAN left them after a search in PBEsol, and corrected for its size", "program": "VASP 6.6.1, with our DFT code for the band gap and the permittivities, and pydefect 0.10.1 for the correction"}, "notes": ["VASP then ran DD-RSH-CAM on four of the defect's structures and on the perfect cell, with the atoms held. Those are the states that were stable in r²SCAN or might become so, and the hybrid hasn't tested any other charge. The valence-band top is the perfect cell's highest level, moved by r²SCAN's step from its k-point to the true top, and the gap of 4.3 eV is DD-RSH-CAM's by our DFT code. DD-RSH-CAM's share of exact exchange falls from 100% at short range to 24% at long range, which is the inverse of the crystal's electronic permittivity, and is half way between at 0.4 Å.", "Only its likeliest places were calculated, so a lower one may have been missed. Only the nearest neighbours are listed, so longer bonds may be left out.", "The remaining notes are on the crystal's structure and ground state.", "The gap in r²SCAN is typically 20 to 30% too narrow, by our tests."], "caution": "Some of these results are doubtful; see the notes after them.", "values": {"host_band_gap_eV": 4.34, "stable_charges": null, "transition_levels": [{"charges": "+2/0", "above_valence_band_eV": null, "below_conduction_band_eV": null}, {"charges": "0/-2", "above_valence_band_eV": null, "below_conduction_band_eV": null}]}, "structure": {"cell": {"a": 8.533}, "sites": [["Na", "4a", 0.0814, 0.0814, 0.0814], ["Na", "4a", 0.3115, 0.3115, 0.3115], ["Na", "4a", 0.8183, 0.8183, 0.8183], ["As", "4a", 0.5278, 0.5278, 0.5278], ["S", "12b", 0.0016, 0.2245, 0.3948]], "relaxed_in": "r²SCAN", "starting_structure": "a measured one from the Crystallography Open Database"}, "ground_state": {"method": "r²SCAN", "program": "our DFT code", "energy_above_hull_meV_per_atom": 0, "magnetic_order": "none"}, "notes_on_the_results": {"notes": ["Charges from +2 to −2 were calculated, in a supercell of 56 atoms whose images lie 12.1 Å apart. There, at one mean-value k-point, away from Γ, VASP relaxed 16 defect structures with PBEsol, and then, with r²SCAN, the best at each charge that the defect held. A relaxation stops, often at its first step in the second functional, once it is predicted to gain under 4 meV more in the first or 8 meV in the second, and that gain is counted. One that runs out of steps may have up to 50 meV left. The size correction (after Kumagai and Oba) uses a static permittivity of 9.9.", "As the Fermi level rises through the gap, the defect's charge seems to go from +2 to 0, then −2. (+2/0) isn't settled, and came out 0.99 eV above the valence-band top and 3.35 eV below the conduction-band bottom. It takes more than one electron at once (negative U), and there the charge +1 lies 0.19 eV higher. (0/−2) isn't settled: at a charge of −1, the search for a trapped hole found only one that has at most a quarter of its orbital on any one atom, and whose depth this method can't give. Such a carrier can still be a small polaron that one atom shares with its neighbours. By r²SCAN or r²SCAN+rVV10, with the self-interaction taken out, most that we examined had over two thirds of their orbital on seven atoms. Whatever that state's energy, the charges 0 and −2 cross 3.36 eV above the valence-band top and 0.98 eV below the conduction-band bottom. The charge of 0 may not be stable at all, since the state at a charge of −1 may lie lower.", "Counting from the valence-band top, the study from r²SCAN's energies, in HSE06's gap of 3.4 eV, has (+2/+1) at 0.35 eV; (+1/0) at 0.52 eV; (0/−2) unsettled at 2.67 eV. That puts (+2/+1) 3.08 eV and (+1/0) 2.91 eV below HSE06's conduction-band bottom.", "At a charge of −2, it has 1 As at 2.10 Å and 3 Na at 2.78 to 2.83 Å, and one As atom has moved 1.0 Å away from it. At a charge of 0, it has 1 S at 2.03 Å, and one S atom has moved 1.0 Å away from it. At a charge of +2, it has 1 S at 2.03 Å and 1 As at 2.43 Å.", "At a charge of +1, DD-RSH-CAM leaves a force of 1.0 eV/Å, net of any in the perfect cell, on an atom of a localised state that misses being stable by 0.19 eV, so that state might gain up to some tenths of an eV by relaxing.", "The remaining notes are on the crystal's structure and ground state.", "Learned potentials relaxed some other structures of this formula and put them higher, and DFT didn't calculate them, so one may still be lower."], "on_the_method": {"known_error": "This sort of defect wasn't checked systematically, but donors' levels deeper than 0.1 eV were 0.4 eV from measured ones on average, and anion vacancies' 0.2 eV."}}, "run_times": {"this_property": ["Our DFT code, r²SCAN DFPT permittivity and Born charges with their ground state (28 atoms, 32 k-points, further k-points of its own for the field's response): 18 s on 16 vCPUs (AMD EPYC).", "Our DFT code, RPA@r²SCAN dielectric matrix at one q-point with its ground state (28 atoms, 1 k-point, 2,592 empty bands, 100 eV screening cutoff): 1.8 min on 16 vCPUs (Intel Xeon).", "Our DFT code, DD-RSH-CAM single point (28 atoms, 3×3×3 k-mesh): 2.2 min on 16 vCPUs (Intel Xeon).", "Our DFT code, DD-RSH-CAM's screened stand-in single point with band energies (28 atoms, 3×3×3 k-mesh, bands at 2 k-points): 5.5 min on 16 vCPUs (Intel Xeon).", "Our DFT code, r²SCAN single point (28 atoms, 3×3×3 k-mesh): 9 s on 4 vCPUs (Intel Xeon 6975P-C).", "Our DFT code, HSE06 single point with band energies (28 atoms, 3×3×3 k-mesh, bands at 2 k-points): 3.1 min on 16 vCPUs (Intel Xeon).", "Our DFT code, r²SCAN single point with band energies (28 atoms, 32 k-points, bands at 4 k-points): 14 s on 4 vCPUs (AMD EPYC).", "Our DFT code, r²SCAN DFPT Γ-point phonons, permittivity and Born charges with their ground state (28 atoms, 32 k-points, further k-points of its own for the field's response): 88 s on 16 vCPUs (AMD EPYC).", "pydefect, finite-size charge corrections, 23 runs: 2 to 5 s each on 4 vCPUs, summing to 78 s.", "Its runs, timed or not, include those on the perfect crystal, and the semilocal search for the defect's structures."]}}